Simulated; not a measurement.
{"formula": "Tl5MnCl8", "space_group": "Cmmm", "property": "magnetic ordering temperature, exchange couplings and magnons", "method": {"name": "r²SCAN+U+rVV10 (U = 1.7 eV on Mn) fit to collinear orders' energies, with a classical Monte Carlo", "program": "The DFT code and UppASD 6.0.2", "known_error": "On oxides and fluorides with a U it was mostly too low, and came within a quarter of the measured ordering temperature for 7 of 9 in our first test but only 1 of 11 in a second, where it gave 0.1 to 2 times the measured one, and it was far too high for a ferromagnetic iodide."}, "notes": ["These values belong to the calculated collinear order, which may well not be the real one, and another order would have others.", "The couplings are from the energies of collinear orders, with the relaxed crystal held. 10 runs were made, in cells of up to 28 atoms. The k-meshes have 24 points.", "The Curie–Weiss temperature is much rougher than an ordering temperature, and can have the wrong sign where couplings compete.", "With the same couplings, quantum spins S would have mean-field and Curie–Weiss temperatures (S + 1)/S times as large as these classical ones.", "With a U the couplings and magnons may still be too strong. Classical spins order too low, which can hide that in the temperature.", "The values leave out spin–orbit coupling.", "The remaining notes are on the crystal's structure and ground state.", "In our tests on five chlorides and bromides, the gap in r²SCAN with a U was up to 1.5 eV too narrow.", "r²SCAN+U+rVV10 can choose the wrong magnetic order, or give one to a crystal that really has none."], "caution": "Some of these results are doubtful; see the notes after them.", "structure": {"cell": {"a": 8.818, "b": 12.488, "c": 8.838}, "sites": [["Tl", "2a", 0, 0, 0], ["Tl", "8m", 0.25, 0.25, 0.2523], ["Mn", "2d", 0, 0, 0.5], ["Cl", "4i", 0, 0.2523, 0], ["Cl", "4j", 0, 0.21, 0.5], ["Cl", "8o", 0.1879, 0, 0.3152]], "relaxed_in": "r²SCAN+U+rVV10 (U = 1.7 eV on Mn)", "starting_structure": "a calculated one, made by putting other elements into a structure from the Materials Project or the Crystallography Open Database and relaxing it with the learned potential PET-OMat"}, "values": {"neel_temperature_K": null}, "ground_state": {"method": "r²SCAN+U+rVV10", "program": "dft", "energy_above_hull_meV_per_atom": 115, "magnetic_order": "antiferromagnetic", "kind_of_order_is_decided_in_this_method": false}, "notes_on_the_results": {"notes": ["The fit is too poor for any of the figures below to be given as a value. Such a misfit comes from couplings of more than two spins, from orbitals that are filled differently in different orders, or from longer couplings than could be fitted.", "They are fitted to E = −Σ J e·e over pairs of unit vectors, so a positive J favours parallel spins. There are 3 couplings, out to 8.8 Å, which take in those of longer bonds. Of the couplings, 2 are too small to tell from none, and taken as none. The fit misses the energies by 0.20 meV per spin, where those energies span 0.61 meV per spin. The spins are Mn 4.0 μB, by the orders' net moments.", "The chief couplings in meV, each with the first atom's number of such neighbours: Mn–Mn +0.08 (4 at 7.64 Å).", "All of one atom's couplings add up to: Mn +0.32 meV.", "In the model this order is stable against every small turn, so no spiral, canting or other order lies lower.", "In a classical Monte Carlo (UppASD) it orders at 0.55 K, against 1.3 K in mean field. In one direction its order has next to no stiffness, since its layers or chains are hardly coupled or since couplings cancel, and a lone layer or chain of such spins never quite orders. So the Monte Carlo's figure is only an estimate: the temperature at which the order spreads across the finite sample that was simulated, or across one of its layers. Whether and where the real crystal orders would depend on its anisotropy and on quantum fluctuations, which are left out. The Curie–Weiss temperature is +1.3 K for these classical spins.", "Magnons, by UppASD's linear spin-wave theory without anisotropy: their band is 0.32 meV wide, and a softer mode lies below the long waves, so no speed is given for them.", "The remaining notes are on the crystal's structure and ground state.", "The magnetic order is undecided, since the lowest states are too close to rank with confidence.", "The ground state's band edges weren't searched for again with spin–orbit coupling, so its gap with that may be too wide."]}, "run_times": {"this_property": ["r²SCAN+U+rVV10 single point, 10 runs (28 atoms, 24 k-points, spin-polarised): 13 to 23 s each on 16 vCPUs, summing to 3.1 min.", "UppASD, classical Heisenberg Monte Carlo temperature scan with the model's ground state and spin waves (2 spins and 4 couplings per cell, supercells of some thousands of spins): 34 s on 16 vCPUs (AMD EPYC).", "Together these used 59 vCPU-minutes."]}}